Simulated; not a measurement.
{"film": "amorphous In–Ga–Zn oxide (In:Ga:Zn = 1:3:6)", "defect": "one H in an oxygen vacancy", "series": "Single H atoms in oxygen vacancies in amorphous In–Ga–Zn oxide (In:Ga:Zn = 1:3:6), from site to site", "method": "Plane-wave PAW DFT in our DFT code, at the one k-point (¼, ¼, ¼) and at the film's own fixed lattice. r²SCAN found the structures, with the middle of a smooth cutoff at 330 eV in the searches and then at 540 eV. HSE06, DD-PBE0 and HISS are single points at those structures, at 510 eV. DD-PBE0 has 1/ε∞ = 0.288 of exact exchange, by the film's calculated ε∞, and HISS is a double range-separated hybrid. An even number of electrons was relaxed without spin, and then tested for a lower magnetic state in r²SCAN, but in the hybrids only at saddles with a narrow gap. \"HSE06, relaxed\" is no single point, but has each structure converged again in HSE06. At each charge DFT relaxed starting structures about the site, and for a full shell that stayed there a learned potential proposed more. The lowest form at the site was taken, which needn't be the lowest in the cell. Where hops were searched, it then settled, step by step, into any lower minimum that it reaches with its electrons kept, either over less than 0.2 eV or, if that minimum is no hop away, by a way no higher than its lowest hop. Values are for the settled form unless they say otherwise. Only forms with the H on metal were searched, and a hydroxyl beside trapped electrons may lie lower. Further electrons count as the defect's if a metal within 4.2 Å of the H has a good share of them, so their trap may be a new bond beside it. Some starts at −1 moved metals or an O by 1 to 3 Å to make room for one, and how fast such a form arises is unknown. The learned potential followed up only the first round of those starts, and only where that gave a new or lower form. A formation energy has the Fermi level at the conduction edge, counts O from ½O₂ and H from ½H₂ at rest, and has Kumagai and Oba's correction for a charge's images. A level (q/q′) is the Fermi level at which those charges tie. Levels are counted from the same method's conduction edge in the perfect cell, with its atoms at rest, so a negative one is in the gap and a positive one in the band. That edge is at Γ, from a 2×2×2 mesh. Electrons that spread over more than a quarter of the atoms are the band's, and give no value. Atoms' shares and charges, lengths and harmonic wavenumbers are r²SCAN's. A free energy adds the ideal gas and three modes for each atom that comes or goes, and no other change in the film's vibrations or edges. To see whether the glass itself had relaxed, each full shell's form was undone, with any missing O put back in the best of up to 25 holes. A form one hop away wasn't, and may include such a gain. It's the end of one of the lowest few hops, and others may end lower. In, Ga and Zn count as bonded to O within 2.65, 2.35 and 2.5 Å, and to H within 2.45, 2.2 and 2.25. A bond to O is broken or made if it passes that by 0.15 Å on both sides. Coordinates are in Å from the O, the vacant site, the H or the middle of two H.", "film's_making": "The film is modelled by 8 cubic, periodic and stoichiometric cells of 154 atoms, with no surface and no hydrogen of their own. A learned potential cooled each from a melt, at 10 K/ps from 1,900 to 700 K, at no pressure. r²SCAN relaxed the cells to zero pressure, though a cube keeps a shear stress of about 1 GPa, and aged them: it put a vacancy (neutral, and +2) or a proton at each O, or a hydride beside each metal atom, relaxed, undid that and relaxed again, and kept any form that was over 0.04 eV lower with no O–O or metal–metal bond. A wider search can still find lower ones. A sputtered or ALD film isn't made so, and its structure may differ.", "known_errors": "At 34 sites r²SCAN's search was repeated with twice the effort and another seed. Of their 60 forms, 49 kept their energy within 0.05 eV. Seven came out lower, by up to 0.4 eV (about 30% of r²SCAN's gap), and four higher, by up to 0.75. Forms in five compositions were relaxed again in cells eight times as large, in r²SCAN at the lower cutoff and with no new search. Some bare vacancies then gave their electrons to the band, and fell by 0.4 to 1.5 eV (30% of r²SCAN's gap or more), so the small cell can hold forms that a film wouldn't. They were all three neutral ones whose filled level lay within 0.3 eV of the conduction edge, three of 13 from there to 0.7, and seven of nine at +1 within 0.6, but none of 13 deeper forms. With electrons kept at the defect, 39 levels moved by 0.05 eV (root mean square; 4% of that gap), and 81 formation energies by 0.06, but 20 others, in which more than five atoms move over 0.5 Å, by 0.18 (15%). At the same structures, 16 r²SCAN levels differed in VASP by 0.04 eV, and 40 formation energies by 0.07 (root mean squares; 3 and 5% of the gap). From each method's conduction edge, 29 levels lay on average 0.57 eV higher in r²SCAN than in the RPA with G₀W₀'s edge, and 0.40 higher in HSE06 (19 and 14% of G₀W₀'s gap). DD-PBE0's and HISS's differed from the RPA's by 2 and 5% of it (root mean squares), though their gaps are 17% wider. Those tests were made before starts that rearrange the film were added at −1. With about twice the starts, that form's energy then stayed within 0.05 eV at 11 of 16 sites, fell at two, by up to 0.7 eV (about half of r²SCAN's gap), and rose at three, by up to 0.5. In cells eight times as large, 20 forms with two electrons trapped beside one H were relaxed again too. Five of the nine whose filled level lay over r²SCAN's conduction edge or within 0.3 eV of it gave them to the band, but none of 11 deeper ones. With their electrons kept, their levels moved by 0.05 eV (root mean square; 3% of r²SCAN's gap). ", "lab_check": "We found no measured thermodynamic level or formation energy of this defect in an amorphous film, so those and their trends with composition are unchecked. In crystalline ZnO, r²SCAN makes H on an O site a shallow donor, as is observed. Five of hydrogen's harmonic wavenumbers in crystalline ZnO and In₂O₃ were 5.3% from measured ones in r²SCAN (root mean square, with the stretches' anharmonicity taken out), which just misses our bar of 5%. This defect's two were 8% low and 5% high. HSE06's gap of amorphous InGaZnO₄ is 21% under measured ones, and DD-PBE0's and HISS's are 8 to 9% over.", "cell": {"atoms": "In7 Ga21 Zn42 O84", "side_Å": 12.47, "film's_density_g/cm³": 5.44}, "site": "cell 4, site 91 (In2GaZn), an O that was chosen at random, apart from its cell's others", "that_O_in_the_perfect_film": {"its_metals_(and_how_many_O_each_has)": "Ga at 1.95 Å (5 O), Zn at 2.05 Å (4 O), In at 2.08 Å (6 O), In at 2.24 Å (6 O)", "Bader_charge_e": -1.28, "electron's_potential_energy_over_the_mean_at_O_eV": 0.03, "atoms_within_3.5_Å_xyz": "O 0.00 0.00 0.00; Ga 0.04 -0.49 -1.88; Zn 0.93 -1.74 0.55; In -2.04 0.15 0.41; In 0.96 1.86 0.79; O 1.73 -1.50 -1.25; O -1.75 0.26 -2.03; O -1.10 2.41 0.79; O -0.77 -2.44 1.15; O 0.78 0.93 2.69; O 2.92 0.84 0.63; O 1.11 0.55 -2.92; O -0.51 -2.27 -2.38; O -2.95 -1.63 -0.49; Zn 3.28 -0.41 -0.90; O 0.83 3.21 -0.86; Zn -1.55 -3.03 -0.69"}, "cell's_gap_eV": {"r²SCAN": 1.55, "HSE06": 2.72, "DD-PBE0": 3.8, "HISS": 3.62, "HSE06, relaxed": 2.79}, "calculated_static_permittivity_in_the_correction": 11.7, "charges": [{"charge": "+1", "starting_structures": "28", "hydrogen_is": "H on metal", "hydrogen": [{"nearest_O_Å": 2.494, "its_metals": "In at 2.04 Å (5 O), In at 2.05 Å (5 O)", "Bader_charge_e": -0.49}], "from_the_chosen_site_Å": 0.51, "film's_change": {"furthest_move": "O by 1.07 Å", "move_over_0.5_Å": "3 O and 1 Zn", "bonds_broken": "1 Ga–O and 2 Zn–O", "bonds_made": "1 In–O and 1 Zn–O"}, "atoms_within_3.5_Å_xyz": "H 0.00 0.00 0.00; In -1.97 -0.30 0.45; In 0.91 1.61 0.89; Ga -0.04 -1.00 -2.02; O -1.71 -0.17 -1.80; O 1.38 -1.85 -1.04; Zn 0.67 -2.35 0.75; O -1.20 2.08 0.92; O -1.03 -1.87 1.50; O 0.78 0.65 2.74; O 2.80 0.44 0.69; O 1.07 0.09 -2.92; O 0.82 2.98 -0.74; Zn 3.03 -0.84 -0.80", "H's_wavenumbers_cm⁻¹": [1037, 953, 744], "formation_energy_eV": {"r²SCAN": 3.16, "HSE06": 3.13, "DD-PBE0": 3.6, "HISS": 3.65, "HSE06, relaxed": 3.17}, "of_which_the_images'_correction_in_r²SCAN_eV": 0.12, "a_lower_form_one_hop_away": {"hop": "H moves among the metals", "barrier_in_r²SCAN_eV": 0.88, "formation_energy_eV": {"r²SCAN": 2.83, "HSE06": 2.7, "DD-PBE0": 3.14, "HISS": 3.07}}, "to_add_for_a_free_energy_eV": {"for its O, against 0.2 bar of O₂": {"100 °C": -0.4}, "for its H, against 0.05 bar of H₂": {"100 °C": 0.29}, "note": "Those two gases can't be in equilibrium together. In H₂, water sets a far lower potential for O, which wasn't calculated."}}, {"charge": "0", "starting_structures": "6, of which 3 gave electrons to the conduction band", "hydrogen_is": "H on metal", "hydrogen": [{"nearest_O_Å": 2.521, "its_metals": "Ga at 1.64 Å (3 O), In at 2.06 Å (5 O)", "Bader_charge_e": -0.48}], "trapped_electrons": {"of_the_highest_filled_level": "In with 5 O has 21% (and gains 0.42 e), Zn with 4 O has 12% (and gains 0.16 e)", "closest_of_those_metals": "In–Zn at 2.81 Å, against 3.74 in the perfect film"}, "from_the_chosen_site_Å": 0.83, "film's_change": {"furthest_move": "O by 2.67 Å", "move_over_0.5_Å": "12 O, 6 Zn, 3 In and 3 Ga", "bonds_broken": "4 In–O, 4 Ga–O and 10 Zn–O", "bonds_made": "4 In–O, 1 Ga–O and 10 Zn–O"}, "trapped_electrons'_Kohn–Sham_level_eV": {"r²SCAN": -0.06, "HSE06": -0.58, "DD-PBE0": -1.5, "HISS": -1.06, "HSE06, relaxed": -0.84}, "formation_energy_eV": {"r²SCAN": 5.25, "HSE06": 5.15, "DD-PBE0": 5.2, "HISS": 5.39, "HSE06, relaxed": 5.16}}, {"charge": "−1", "starting_structures": "72, of which 49 gave electrons to the conduction band, 2 trapped their charge elsewhere in the film and 1 went to another place or bonding", "hydrogen_is": "H on metal", "hydrogen": [{"nearest_O_Å": 2.516, "its_metals": "Zn at 1.67 Å (3 O), In at 1.90 Å (3 O)", "Bader_charge_e": -0.44}], "trapped_electrons": {"of_the_highest_filled_level": "In with 3 O has 20% (and gains 0.83 e), Ga with 4 O has 15% (and gains 0.43 e)", "closest_of_those_metals": "In–Ga at 2.74 Å, against 3.16 in the perfect film"}, "from_the_chosen_site_Å": 2.44, "film's_change": {"furthest_move": "O by 1.06 Å", "move_over_0.5_Å": "2 O and 1 Zn", "bonds_broken": "1 In–O and 2 Zn–O"}, "atoms_within_3.5_Å_xyz": "H 0.00 0.00 0.00; Zn -0.50 0.57 1.49; In -0.43 0.11 -1.84; O -1.68 -1.00 1.59; O 2.34 1.02 0.48; O 0.39 -2.52 -0.86; In -0.16 -2.44 1.26; O 0.37 2.47 -1.31; O -1.35 2.26 1.26; O -2.30 1.11 -1.82; O 0.72 1.23 2.96; Zn 1.74 2.36 1.74; Zn 2.17 -2.18 -1.49; O 0.80 -1.69 2.87; In 2.46 2.04 -1.30", "H's_wavenumbers_cm⁻¹": [1582, 756, 696], "trapped_electrons'_Kohn–Sham_level_eV": {"r²SCAN": -0.2, "HSE06": -0.84, "DD-PBE0": -1.78, "HISS": -1.36, "HSE06, relaxed": -0.89}, "formation_energy_eV": {"r²SCAN": 5.0, "HSE06": 4.46, "DD-PBE0": 4.03, "HISS": 4.27, "HSE06, relaxed": 4.45}, "of_which_the_images'_correction_in_r²SCAN_eV": 0.1, "to_add_for_a_free_energy_eV": {"for its O, against 0.2 bar of O₂": {"100 °C": -0.4}, "for its H, against 0.05 bar of H₂": {"100 °C": 0.3}, "note": "Those two gases can't be in equilibrium together. In H₂, water sets a far lower potential for O, which wasn't calculated."}}], "level_(+1/−1)_from_the_conduction_edge_eV": {"r²SCAN": 0.92, "HSE06": 0.66, "DD-PBE0": 0.21, "HISS": 0.31, "HSE06, relaxed": 0.64}, "that_level_with_the_lower_forms_one_hop_away_eV": {"r²SCAN": 1.08, "HSE06": 0.88, "DD-PBE0": 0.44, "HISS": 0.6}, "stable_charge_at_the_conduction_edge,_before_any_hop": {"r²SCAN": "+1", "HSE06": "+1", "DD-PBE0": "+1", "HISS": "+1", "HSE06, relaxed": "+1"}, "those_methods_agree_on_it": true, "formation_energy_of_this_site's_vacancy_with_no_H,_before_any_settling_elsewhere,_by_charge_eV": {"+2": {"r²SCAN": 2.56, "HSE06": 2.76, "DD-PBE0": 3.7, "HISS": 3.66, "HSE06, relaxed": 2.86}, "0": {"r²SCAN": 3.7, "HSE06": 3.41, "DD-PBE0": 3.5, "HISS": 3.84, "HSE06, relaxed": 3.42}}, "energy_of_filling_it_from_H₂,_for_each_H,_with_electrons_at_the_conduction_edge_eV": {"from charge 0 to +1": {"r²SCAN": -0.55, "HSE06": -0.28, "DD-PBE0": 0.1, "HISS": -0.19, "HSE06, relaxed": -0.25}, "from charge +2 to +1": {"r²SCAN": 0.6, "HSE06": 0.37, "DD-PBE0": -0.1, "HISS": 0.0, "HSE06, relaxed": 0.31}}, "repeats": [{"method": "Exact exchange with RPA correlation in our DFT code, on r²SCAN's orbitals, with a screening cutoff of 200 eV and at the same k-point and structures. The program warns of so coarse a mesh, but in one InGaZnO₄ cell a 2×2×2 one moved a level and two barriers by under 0.01 eV (about 1% of a barrier). The gap and the edge are G₀W₀'s, on r²SCAN, with a 2×2×2 mesh and a screening cutoff of 100 eV, and the images' correction is r²SCAN's.", "cell's_gap_eV": 3.26, "level_(+1/−1)_from_the_conduction_edge_eV": 0.33}], "notes": ["At charge +1, the film doesn't go back once the defect is undone, but in r²SCAN stays 0.17 eV over where it began.", "At charge 0, in r²SCAN and HSE06, the highest filled level lies over the conduction edge or within 0.6 eV of it, so in a larger cell the band may take its electrons.", "At charge −1, in r²SCAN, the highest filled level lies over the conduction edge or within 0.3 eV of it, so in a larger cell the band may take its electrons."], "note_on_the_runs": "A run of rough relaxations has up to four, with the time of all and the steps of the longest.", "run_times": ["rough r²SCAN relaxations of a search, in our DFT code, 21 runs (154 atoms): 46 to 557 s each on 8 vCPUs (AMD EPYC).", "relaxations with a learned potential, and not DFT, 2 runs (154 atoms): 5 to 6 s each on one shared H100.", "rough r²SCAN relaxations of a search, in our DFT code, 30 runs (154 atoms): 120 to 2,478 s each on 4 vCPUs (AMD EPYC, Intel Xeon).", "r²SCAN relaxation and single point, in our DFT code, 4 runs (154 atoms): 189 to 315 s each on 8 vCPUs (AMD EPYC, Intel Xeon).", "single points in HSE06, DD-PBE0, HISS, with the search for lower states, in our DFT code, 2 runs (154 atoms): 34 to 49 s each on one H200.", "HSE06 relaxation and single point, in our DFT code, 2 runs (154 atoms): 20 to 23 s each on one H200.", "r²SCAN force constants by finite differences, in our DFT code, 3 runs (154 atoms): 168 to 263 s each on 8 vCPUs (AMD EPYC).", "single points in HSE06, DD-PBE0, HISS, with the search for lower states, in our DFT code, 2 runs (154 atoms): 60 to 116 s each on one H100.", "HSE06 relaxation and single point, in our DFT code, 2 runs (154 atoms): 26 to 50 s each on one H100.", "the molecule O₂ in each method, in our DFT code (2 atoms): 270 s on 8 vCPUs (AMD EPYC).", "the molecule H₂ in each method, in our DFT code (2 atoms): 46 s on one H200.", "single point with r²SCAN, then GW, in our DFT code (154 atoms): 31 s on one H200.", "single point with r²SCAN, then the RPA, in our DFT code (154 atoms): 72 s on one H200.", "single point with r²SCAN, then the RPA, in our DFT code (154 atoms): 93 s on one H100.", "r²SCAN relaxation and single point, in our DFT code (154 atoms): 20 s on one H200.", "single points in r²SCAN, HSE06, DD-PBE0, HISS, with the search for lower states, in our DFT code (154 atoms): 100 s on one H200.", "single points in HSE06, with the search for lower states, in our DFT code (154 atoms): 30 s on one H200."]}